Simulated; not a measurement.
{"formula": "V2CoPt", "space_group": "P4/mmm", "property": "plasma frequency and Fermi velocity", "method": {"name": "r²SCAN", "program": "The DFT code and BoltzTraP2 26.3.1", "known_error": "In our tests on 28 metals, its plasma frequencies missed the measured ones by 13% in the median and were mostly too high, most of all in the magnets Fe and FeSn, at 1.7 and 2.6 times the measured."}, "notes": ["BoltzTraP2 interpolated the bands from 192 irreducible k-points. The sums over the Fermi surface are at 300 K, without spin–orbit coupling. The plasma frequency is Drude's, unscreened. All electrons are taken to have one mean free path λ, which isn't calculated. Correlations that make electrons heavier are left out.", "These are the figures of the magnetic order that is given, and can change much with that order.", "The remaining notes are on the crystal's structure and ground state.", "r²SCAN puts the magnetic metals Cr, Fe and Co too low in energy beside many of their compounds, so one that has been made can seem unstable, most of all where that element is among its competing phases.", "r²SCAN can give a metal moments that are too large, or that the real one lacks, and can choose the wrong order."], "values": {"plasma_frequency_eV": 5.48, "rms_fermi_velocity_1e5_m_per_s": 4.29, "resistivity_times_mean_free_path_1e-16_ohm_m2": 7.63, "lowest_plasma_frequency_eV": 4.58, "highest_plasma_frequency_eV": 5.87, "resistivity_times_mean_free_path_along_best_axis_1e-16_ohm_m2": 6.17, "resistivity_times_mean_free_path_along_worst_axis_1e-16_ohm_m2": 14.5}, "structure": {"cell": {"a": 3.72, "c": 3.724}, "sites": [["V", "2e", 0, 0.5, 0.5], ["Co", "1a", 0, 0, 0], ["Pt", "1c", 0.5, 0.5, 0]], "relaxed_in": "r²SCAN", "starting_structure": "a calculated one, made by putting other elements into a structure from the Materials Project or the Crystallography Open Database and relaxing it with the learned potential PET-OMat"}, "ground_state": {"method": "r²SCAN", "program": "dft", "energy_above_hull_meV_per_atom": 63, "magnetic_order": "antiferromagnetic"}, "notes_on_the_results": {"notes": ["The plasma frequency is 5.87 eV in the ab plane and 4.58 along c, with a root mean square of 5.48. On their own k-mesh, these sums have 0.80 states per eV and atom at the Fermi level.", "The resistivity times λ is 6.17 × 10⁻¹⁶ Ω m² in the ab plane and 14.5 along c, with a harmonic mean of 7.63."]}, "run_times": {"this_property": ["r²SCAN single point with band energies, 3 runs (8 atoms, 1,944 k-points, spin-polarised): from 21 s (bands at 90 k-points) to 28 s (bands at 192 k-points) on 16 vCPUs (AMD EPYC), summing to 71 s.", "BoltzTraP2, band interpolation and Boltzmann transport, 2 runs (8 atoms): 10 s (16 bands, 90 irreducible k-points) and 11 s (20 bands, 192 irreducible k-points) on 4 vCPUs (AMD EPYC).", "Together these used 20 vCPU-minutes."]}}